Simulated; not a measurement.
{"formula": "SrS", "space_group": "Fm-3m", "property": "the optical frequencies, with the atoms that move in each", "method": {"name": "lattice dynamics at Γ, starting from the crystal as relaxed in revPBE+D3", "program": "our DFT code", "run_in": "revPBE+D3", "as_run": ["Our DFT code calculated the vibrations at Γ by perturbation theory in revPBE+D3, for the relaxed crystal."], "in_general": "The harmonic frequencies at the zone centre of the primitive cell are calculated in the ground state's own method and magnetic order, for a metal or an insulator. They leave out the longitudinal shift, anharmonicity and the rest of the zone, so they can't show that a crystal is stable. Against 15 or more crystals' measurements, r²SCAN's and HSE06's highest frequency was typically 2 or 3% off, more if soft. Our DFT code gives the force constants, or VASP the forces on displaced atoms, from which our own scripts take them. The scripts impose the crystal's symmetry and the acoustic sum rule, and find the modes."}, "notes": ["Our DFT code calculated the vibrations at Γ by perturbation theory in revPBE+D3, for the relaxed crystal."], "values": {"lowest_optical_vibration_at_Γ_in_cm⁻¹": 190, "highest_vibration_at_Γ_without_the_longitudinal_shift_in_cm⁻¹": 190}, "structure": {"cell": {"a": 5.975}, "sites": [["Sr", "4a", 0, 0, 0], ["S", "4b", 0.5, 0.5, 0.5]], "relaxed_in": "revPBE+D3", "starting_structure": "a measured one from the Crystallography Open Database"}, "notes_on_the_results": {"notes": ["Optical vibrations at Γ in cm⁻¹: 190 (×3). Its kinetic energy is 73% S and 27% Sr. In a polar crystal these are the transverse frequencies.", "Each element's frequency in cm⁻¹, if one of its atoms moved in every primitive cell, all in step, with the other atoms held, as a root mean square over sites and directions: Sr 98 and S 162. The root mean square of all the frequencies at Γ, with the three acoustic ones as zero, is 134 cm⁻¹."]}, "run_times": {"this_calculation": ["Our DFT code, revPBE+D3 DFPT Γ-point phonons with their ground state (2 atoms, 7×7×7 k-mesh): 2 s on 4 vCPUs (Intel Xeon)."]}}